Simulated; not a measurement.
{"formula": "C22H18CdN8O8", "space_group": "P-1", "property": "band gap", "method": {"name": "HSE06, without phonons or spin–orbit coupling, but for the values that name the coupling", "program": "dft", "known_error": "In our tests on 150 semiconductors to which it gave 1 to 4 eV, HSE06 missed the measured gap by 0.3 eV on average, and was up to about 1 eV too narrow in ionic ones."}, "notes": ["Coordinates of k are in the reciprocal axes of the conventional cell."], "caution": "The crystal's structure or ground state is in some doubt; see the notes after the results.", "values": {"band_gap_eV": 3.77, "gap_type": "direct", "valence_top_at": "zone-boundary point k = (0.5, 0, −0.5)", "conduction_bottom_at": "zone-boundary point k = (0.5, 0, −0.5)", "least_direct_gap_eV": 3.77, "band_gap_with_spin_orbit_eV": 3.76}, "structure": {"cell": {"a": 7.555, "b": 7.877, "c": 9.797, "alpha": 91.28, "beta": 95.74, "gamma": 109.3}, "sites": [["Cd", "1a", 0, 0, 0], ["C", "2i", 0.0184, 0.3409, 0.2117], ["C", "2i", 0.081, 0.4586, 0.3275], ["C", "2i", 0.1173, 0.1247, 0.3197], ["C", "2i", 0.1692, 0.4073, 0.4417], ["C", "2i", 0.1866, 0.2359, 0.4398], ["C", "2i", 0.2983, 0.8239, 0.1276], ["C", "2i", 0.3102, 0.0315, 0.5777], ["C", "2i", 0.4312, 0.8093, 0.2303], ["C", "2i", 0.4284, 0.1329, 0.1385], ["C", "2i", 0.4371, 0.8697, 0.7556], ["C", "2i", 0.4368, 0.0338, 0.7062], ["O", "2i", 0.1376, 0.2186, 0.8454], ["O", "2i", 0.2667, 0.4571, 0.9849], ["O", "2i", 0.2504, 0.8971, 0.4984], ["O", "2i", 0.3368, 0.4578, 0.7754], ["N", "2i", 0.0387, 0.1787, 0.2079], ["N", "2i", 0.2485, 0.3801, 0.8705], ["N", "2i", 0.2772, 0.1892, 0.5562], ["N", "2i", 0.2937, 0.982, 0.0832], ["H", "2i", 0.0484, 0.6224, 0.8806], ["H", "2i", 0.0645, 0.5902, 0.3279], ["H", "2i", 0.1265, -0.009, 0.314], ["H", "2i", 0.1884, 0.7041, 0.0818], ["H", "2i", 0.2238, 0.4983, 0.5323], ["H", "2i", 0.3092, 0.2815, 0.6382], ["H", "2i", 0.3374, 0.7446, 0.7093], ["H", "2i", 0.4225, 0.6769, 0.2628], ["H", "2i", 0.4238, 0.2598, 0.1007]], "relaxed_in": "r²SCAN+rVV10", "starting_structure": "a measured one from the Crystallography Open Database"}, "ground_state": {"method": "r²SCAN+rVV10", "program": "dft", "energy_above_hull_meV_per_atom": 347, "band_gap_eV": 2.93, "magnetic_order": "none"}, "notes_on_the_results": {"notes": ["The valence bands are as high at the zone-boundary point k = (0.5, 0, 0), to within 0.01 eV.", "The gap with spin–orbit coupling is HSE06's, less the 0.01 eV that the coupling takes from the gap in r²SCAN on this structure.", "The remaining notes are on the crystal's structure and ground state.", "The crystal's relaxation moved far from the starting structure.", "Its volume ends 6% smaller than in the measured structure from which it began. The calculation leaves out thermal and zero-point expansion."]}, "run_times": {"this_property": ["HSE06 single point with band energies (57 atoms, 18 k-points, bands at 6 k-points): 32 s on 32 vCPUs (AMD EPYC).", "r²SCAN single point, 2 runs (57 atoms): 10 s (18 k-points) and 19 s (80 k-points) on 16 vCPUs (AMD EPYC).", "r²SCAN single point with band energies, 3 runs (57 atoms, 18 k-points): from 12 s (bands at 15 k-points) to 31 s (bands at 108 k-points) on 16 vCPUs (AMD EPYC), summing to 64 s.", "r²SCAN+SOC single point with band energies (57 atoms, 18 k-points, with a search for the band edges over many further k-points): 33 s on 16 vCPUs (AMD EPYC).", "Together these used 51 vCPU-minutes.", "Of these, the runs added for a study of the band edges with spin–orbit coupling (methods run: r²SCAN, r²SCAN+SOC) used 34 vCPU-minutes.", "A calculation may also rest on runs that weren't added for it."]}}